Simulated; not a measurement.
{"formula": "La3Rh2Ga2", "space_group": "Pbcm", "property": "orbital make-up of the electronic states", "method": {"name": "r²SCAN, with Löwdin's projections of the states", "program": "our DFT code", "known_error": "In our tests on 61 crystals, our DFT code and VASP agreed within 0.05 eV on a centre and 1 point on a share nine times in ten, but another choice of orbitals often changes a share by 10 to 60% of itself, and typically moves a centre by 0.1 eV, or by 0.3 for an early metal's d and 0.7 for a metal's p."}, "notes": ["Our DFT code projects the states on free atoms' orbitals, made orthogonal by Löwdin's method, and our own script averages over energy, so counts and shares are approximate.", "A shell's centre is the mean energy of the middle 80% of its filled states, over all its element's atoms, and its marks are the means around their 10% and 90% points. Its count includes its share of the bonds, so a formally empty shell has one too.", "Energies are from the Fermi level, and states are counted down to −12 eV, or −17 for La 5d, Ga 4s and Ga 4p. A shell may have gaps between its marks, so its centre is a mean and needn't be a level. Weight in a distant band can pull a mark far out, and the centre too.", "Densities of states are of both spins, and are converged to about 5%, except beside narrow peaks and in dips. Those at the Fermi level are averaged over about 0.1 eV, so beside a steep edge they take in its tail.", "The rest of the states lies in shells that aren't named, such as most elements' outer s, or in no orbital, as between the atoms. Most metals' empty p shells aren't projected on, so their neighbours' counts and shares take in part of that weight.", "The d shell of La is wide enough to take in part of the neighbours' states, so its weight in the filled states and at the Fermi level can be too high.", "The f shell of La is empty in the free atom, so its count is mixed in from other states, and its weight in the filled states and at the Fermi level depends much on the projection."], "values": {"filled_shells": {"La 5d": {"electrons_per_atom": 2.1, "centre_eV": -2.09, "lower_mark_eV": -5.3, "upper_mark_eV": -0.3}, "La 4f": {"electrons_per_atom": 0.2, "centre_eV": -1.61, "lower_mark_eV": -3.5, "upper_mark_eV": -0.2}, "Rh 4d": {"electrons_per_atom": 8.3, "centre_eV": -2.47, "lower_mark_eV": -3.5, "upper_mark_eV": -1.4}, "Ga 4s": {"electrons_per_atom": 1.2, "centre_eV": -6.37, "lower_mark_eV": -7.1, "upper_mark_eV": -3.4}, "Ga 4p": {"electrons_per_atom": 2.1, "centre_eV": -1.89, "lower_mark_eV": -3.6, "upper_mark_eV": -0.3}}, "states_at_the_fermi_level_per_eV_per_atom": 0.5, "mean_states_per_eV_per_atom_in_ranges_from_the_fermi_level": {"−1.5 to 0 eV": 0.67, "−0.3 to 0 eV": 0.68, "0 to 0.3 eV": 0.56, "0 to 1.5 eV": 0.9}, "shares_at_the_fermi_level_percent": {"La 5d": 42, "Ga 4p": 28, "Rh 4d": 14, "La 4f": 6, "Ga 4s": 1, "the rest": 8}, "states_at_the_fermi_level_per_eV_per_atom_of_its_element": {"La 5d": 0.49, "La 4f": 0.074, "Rh 4d": 0.25, "Ga 4s": 0.024, "Ga 4p": 0.48}}, "structure": {"cell": {"a": 5.794, "b": 8.258, "c": 13.76}, "sites": [["La", "4d", 0.1346, 0.2372, 0.25], ["La", "8e", 0.3457, 0.5977, 0.0956], ["Rh", "8e", 0.1409, 0.5303, 0.589], ["Ga", "4c", 0.1273, 0.25, 0], ["Ga", "4d", 0.3578, 0.889, 0.25]], "relaxed_in": "r²SCAN", "starting_structure": "a calculated one from the Materials Project"}, "ground_state": {"method": "r²SCAN", "program": "our DFT code", "energy_above_hull_meV_per_atom": 0, "magnetic_order": "none"}, "notes_on_the_results": {"notes": ["Within 1.5 eV of the Fermi level the density of states, per eV and atom and averaged over about 0.1 eV, is highest (1.17) at +1.05 eV. Within 1.5 eV of the Fermi level it is lowest (0.47) at +0.05 eV."]}, "run_times": {"this_property": ["Our DFT code, r²SCAN single point with density of states (28 atoms, 90 k-points, 480-point k-mesh for the density of states): 5.9 min on 16 vCPUs (Intel Xeon)."]}}